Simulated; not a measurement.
{"property": "adsorption energy", "adsorbate": "NO", "adsorbate_name": "nitric oxide", "adsorbate_formula": "NO", "surface": "bare Cu₂O(111)", "series": ["Adsorption of light diatomic gases on bare Cu₂O(111), changing the molecule", "Adsorption of NO on bare oxides, changing the oxide"], "definition": "The energy of the slab with one adsorbate, less those of the relaxed clean slab and the free adsorbate, so that a negative one means binding. It has no zero-point, thermal or spin–orbit term.", "method": "Plane-wave PAW DFT, with a dipole correction and Gaussian smearing of 0.01 eV, extrapolated to none. r²SCAN+rVV10 relaxed the slabs at a cutoff of 570 eV with the Γ point. rev-vdW-DF2, RPBE-D3, HSE06-D3 and ωB97M-V are self-consistent single points on those structures, at 510 eV (570 for ωB97M-V). D3 is the dftd3 library's, with zero damping for RPBE and Becke–Johnson damping for HSE06. The free adsorbate is in a box, at Γ. The DFT code's cutoffs are the middle of a smooth edge, and its single points have its search for lower electronic states. Its runs with the adsorbate are spin-polarised, with the total moment held.", "slab": "The slab was cut from the bulk crystal, with 4 trilayers, of which the lowest 2 are held. Its back is bare and relaxed. Its cell has 32 O and 64 Cu, and one adsorbate on one side, which is 0.81 per nm².", "search": "The learned potential PET-MAD with D3 proposed poses from 80 starts and 24 further moves. DFT took a few steps in 10 trials, and went on to relax 4. The search was for the whole molecule, and didn't look for its reactions, whose products may lie much lower. Starts were put in contact, so a barrier may lie between the gas and a structure here.", "known_errors": "Against 25 measured energies of small molecules on bare MgO, TiO₂ and ZnO, r²SCAN+rVV10 passed our check. It missed them by 0.12 eV on average (20% of their mean), always binding too strongly, and changes between like cases by 0.08 eV (23%). The other methods' errors in the energies were 9% in rev-vdW-DF2, 17% in RPBE-D3, 24% in HSE06-D3 and 19% in ωB97M-V. None of those adsorbates was a radical or a reactive fragment, so this case counts as unchecked. In 76 adsorptions of molecules on silicon and, less often, its oxide and nitride, mostly weak ones, the mean differences from our values corrected to CCSD(T) were 8% (0.05 eV) for r²SCAN+rVV10, 10% for rev-vdW-DF2, 12% for ωB97M-V, 15% for RPBE-D3 and 17% for HSE06-D3. In 70 random cases, two searches that were at least as thorough as this one differed by over 0.05 eV in five (by up to 1.2 eV, or about 50%), and in a sixth only one of them found a minimum with the molecule whole. So a lower structure is missed in a few per cent or more. In 25 cases, 1.3 to 2 times the area moved the energy by 0.02 eV on average (1%), and 0.19 at most. In 27 cases on nine crystalline faces, a slab half as thick again moved it by 0.01 eV on average (1%) and 0.08 at most, but on rutile TiO₂(110) the thickness moved it by up to 0.3 eV (12%).", "notes": ["This is the stoichiometric face, whose singly bonded Cu have sunk sideways, 1.6 Å from their sites, and move easily. A face without them may be more stable, and wasn't tried.", "The energies here count from a higher, metastable form."], "doubts": ["Some of these results are doubtful; see the notes after them."], "adsorption_energy_eV": {"r²SCAN+rVV10": -1.29, "rev-vdW-DF2": -1.24, "RPBE-D3": -1.09, "HSE06-D3": -0.88, "ωB97M-V": -0.69}, "agreement": "The 5 functionals agree on the sign. They span 0.60 eV, or 47% of r²SCAN+rVV10's value.", "log10_of_the_desorption_rate_per_s": {"about": "Only an estimate, which takes the binding energy for the barrier. Its prefactor of 1e15 per second is assumed, and could be off by two or three powers of ten. Each 0.1 eV of error in the energy is about another, and r²SCAN+rVV10 mostly binds too strongly, so the true rate is probably higher, and may lie outside the range. A reaction may come first.", "150 °C": {"r²SCAN+rVV10": 0, "range_over_the_functionals": [0, 7]}, "300 °C": {"r²SCAN+rVV10": 4, "range_over_the_functionals": [4, 9]}}, "in_r²SCAN+rVV10": {"geometry": {"about": "A bond here is a distance within 0.4 Å of the sum of two covalent radii, or 0.3 Å with H.", "binding": "Its N is bonded to 1 Cu of the surface.", "bonds_to_the_surface": {"adsorbate N to surface Cu (which had bonds to 1 O)": {"ang": [1.79], "bond_index_ICOBI": [0.54]}}, "height_of_its_lowest_N_over_the_outermost_O_ang": 1.12, "its_most_changed_bonds_free_and_adsorbed_ang": {"N–O": [[1.146, 1.166]]}, "largest_move_in_the_slab_but_for_H_ang": {"Cu": 1.12}, "shortest_distance_to_its_periodic_images_ang": 11.58}, "parts_of_the_energy_eV": {"straining_the_slab": 0.2, "straining_the_adsorbate": 0.02, "joining_the_two_in_those_shapes": -1.51}, "rVV10's_term_within_the_whole_eV": -0.12, "bader_charges_e": {"net_on_the_adsorbate's_atoms": -0.24, "at_its_closest_bonds_before_and_after": {"adsorbate N": [0.45, 0.14], "surface Cu (which had bonds to 1 O)": [0.32, 0.6]}}, "dipole_of_the_free_adsorbate_debye": 0.18, "shift_of_the_vacuum_level_on_adsorption_eV": -0.05, "moments_muB": {"free_adsorbate": 1.0, "clean_slab": 0.0, "slab_with_the_adsorbate": 1.0, "of_which_on_the_adsorbate_by_hirshfeld": 0.87}, "vibrations": {"about": "Harmonic and unscaled. The slab is fixed but for atoms bonded to the adsorbate (unless 6.5 or more times as heavy as their partner), so some modes are partly the slab's. The zero-point change is with all of it fixed. The adsorbed list has only modes with over 12% of their kinetic energy on the adsorbate. Modes against the surface are rough, and those under 100 cm⁻¹ aren't listed.", "free_per_cm": [1957], "adsorbed_per_cm": [1748, 480, 265, 190, 160], "change_of_zero_point_energy_on_adsorption_eV": 0.04}, "other_relaxed_structures": [{"binding": "Its N is bonded to 2 Cu of the surface.", "closest_bonds": ["adsorbate N to surface Cu (which had bonds to 1 O), 1.84 Å", "adsorbate N to surface Cu (which had bonds to 2 O), 2.16 Å"], "energy_from_the_same_zero_eV": -1.28}], "structure": {"about": "In Å, from the slab's nearest atom, with z along the outward normal.", "cell_ang": [[11.965, 0.0, 0.0], [-5.982, 10.362, 0.0], [0.0, 0.0, 26.0]], "adsorbate": ["N -0.15 -0.49 1.72", "O 0.29 -0.24 2.77"], "nearest_atoms_of_the_slab": ["Cu 0.00 0.00 0.00", "Cu 1.26 -2.26 -0.10", "Cu -2.06 -2.49 -0.12", "O 2.80 -1.56 0.53", "O -0.35 -3.10 -0.42", "Cu 2.64 0.12 -0.11", "Cu 0.96 2.55 0.15", "O -0.47 0.42 -1.76", "O -0.61 3.10 0.85", "Cu -2.06 2.33 0.13"]}}, "orbital_levels_from_the_vacuum_eV": {"about": "A thin slab's edges differ from a thick crystal's, and may be those of either face. An empty level within 1.2 eV of the vacuum is left out.", "r²SCAN+rVV10": {"clean_slab_over_the_whole_zone": {"highest_filled": -5.16, "lowest_empty": -4.29}, "free_adsorbate": {"highest_filled": -4.91, "lowest_empty": -3.91}, "with_the_adsorbate_on_the_mesh": {"highest_filled": -5.13, "lowest_empty": -4.68, "shares_of_those_on_the_adsorbate": [0.0, 0.64]}}, "HSE06": {"clean_slab_over_the_whole_zone": {"highest_filled": -5.8, "lowest_empty": -3.76}, "free_adsorbate": {"highest_filled": -5.95, "lowest_empty": -3.13}, "with_the_adsorbate_on_the_mesh": {"highest_filled": -5.62, "lowest_empty": -4.3, "shares_of_those_on_the_adsorbate": [0.0, 0.71]}}}, "notes_on_the_results": {"doubts": ["An atom of the slab more than 5 Å from the adsorbate moved by 0.7 Å, so the value may depend on the size of the cell."]}, "runs_below": "They are those on the slab with its adsorbate, and any that ran out of memory. The references' had like inputs, and are left out with their warnings. The first steps were stopped after six on purpose, which the DFT code can call a failure.", "run_times": ["search for poses with the learned potential PET-MAD-S 1.6.0 and D3 (98 atoms): 756 s on 16 vCPUs (AMD EPYC).", "r²SCAN+rVV10 first steps from several poses in the DFT code, 3 runs (98 atoms): 587 to 2,555 s each on 8 vCPUs (AMD EPYC, Intel Xeon).", "r²SCAN+rVV10 relaxation, 4 runs (98 atoms): 351 to 1,370 s each on 8 vCPUs (Intel Xeon).", "r²SCAN+rVV10 forces at displaced structures, for vibrations, in the DFT code (98 atoms): 3,614 s on 8 vCPUs (Intel Xeon).", "r²SCAN+rVV10 single point, 2 runs (98 atoms): 518 to 1,177 s each on 8 vCPUs (Intel Xeon).", "rev-vdW-DF2 and RPBE single points (98 atoms): 414 s on 8 vCPUs (Intel Xeon).", "run in the DFT code that needed more memory, 2 runs: 2,436 to 3,463 s each on 8 vCPUs (Intel Xeon).", "HSE06 single point (98 atoms): 926 s on 16 vCPUs (AMD EPYC).", "ωB97M-V single point (98 atoms): 5,557 s on 16 vCPUs (Intel Xeon)."]}